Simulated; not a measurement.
{"formula": "SiSeS", "space_group": "Cmmm", "property": "point defect", "of": {"defect": "F on Se's site"}, "method": {"name": "r²SCAN+rVV10 supercell at one k-point, searched from several starting structures in PBEsol, corrected for its size, and set against HSE06's band edges", "program": "VASP 6.6.1, with our DFT code for the band edges and the permittivity, and pydefect 0.10.1 for the correction"}, "notes": ["Charges from +1 to −1 were calculated, in a supercell of 48 atoms whose images lie 11.0 Å apart. There, at one mean-value k-point, away from Γ, VASP relaxed eleven defect structures with PBEsol, and then, with r²SCAN+rVV10, the best at each charge that the defect held. A relaxation stops, often at its first step in the second functional, once it is predicted to gain under 4 meV more in the first or 8 meV in the second, and that gain is counted. One that runs out of steps may have up to 50 meV left. The size correction (after Kumagai and Oba) uses a static permittivity of 3.8 to 8.2 by axis.", "F₂ is taken as no richer than at 1000 K and 1 bar, and all else is at 0 K.", "The remaining notes are on the crystal's structure and ground state.", "The gap in r²SCAN+rVV10 is typically 20 to 30% too narrow, by our tests."], "caution": "Some of these results are doubtful; see the notes after them.", "values": {"host_band_gap_eV": 3.04, "stable_charges": [1, 0, -1], "transition_levels": [{"charges": "+1/0", "above_valence_band_eV": 1.15, "below_conduction_band_eV": 1.89}, {"charges": "0/-1", "above_valence_band_eV": 2.15, "below_conduction_band_eV": 0.89}], "formation_energy_with_fermi_level_at_valence_band_top_eV": {"+1": 0.5, "0": 1.65, "-1": 3.8}, "formation_energy_with_fermi_level_in_mid_gap_eV": 1.65, "growth_for_these_energies": {"favours_the_defect": "most", "chemical_potentials_from_elements_at_0_K_eV": {"F": -4.25, "Se": -0.76}, "in_equilibrium_with": ["the phases into which the crystal would decompose, in its place", "elemental Si", "solid SiSe₂ (structure by analogy)", "solid SiF₄ from the Materials Project"]}, "unpaired_electrons": {"+1": 0, "0": 1, "-1": 0}, "capture_of_a_carrier": {"charge_before": 1, "captures": "electron", "zero_phonon_line_eV": 1.89, "relaxation_energy_eV": 0.76, "mean_phonon_energy_meV": 28, "huang_rhys_factor": 27.2, "classical_barrier_to_nonradiative_capture_eV": 0.42, "emission_peak_if_radiative_eV": 1.13, "emission_width_at_300_K_eV": 0.49}}, "structure": {"cell": {"a": 9.968, "b": 8.499, "c": 3.508}, "sites": [["Si", "4g", 0.139, 0, 0], ["Se", "4h", 0.2869, 0, 0.5], ["S", "4i", 0, 0.1907, 0]], "relaxed_in": "r²SCAN+rVV10", "starting_structure": "a calculated one from the Alexandria database"}, "ground_state": {"method": "r²SCAN+rVV10", "program": "our DFT code", "energy_above_hull_meV_per_atom": 16, "magnetic_order": "none"}, "notes_on_the_results": {"notes": ["Aligned by the mean electrostatic potential, HSE06's valence-band top lies 0.42 eV below r²SCAN+rVV10's, and its conduction-band bottom 0.21 eV above r²SCAN+rVV10's, whose gap is 2.41 eV with the supercell's settings. Unless it is said below, a deep level stays put while those edges move, so its depth changes by that edge's shift.", "At a charge of +1, it has 1 Si at 1.63 Å, where Se had 2 Si at 2.29 Å (of which 1 Si is now 2.94 Å away), and lies 0.7 Å off the site. At a charge of 0, with one unpaired electron and 52% of the atoms' spin on one Si, it has 1 Si at 1.62 Å, where Se had 2 Si at 2.29 Å (of which 1 Si is now 2.89 Å away), and lies 0.9 Å off the site. At a charge of −1, it has 1 Si at 1.61 Å, where Se had 2 Si at 2.29 Å (of which 1 Si is now 2.89 Å away), and lies 1.2 Å off the site, and one Si atom has moved 0.7 Å off its site.", "These energies put the crystal 16 meV per atom above its competing phases of other formulas, which is within the functional's error, so it is taken as level with them, which narrows the chemical potentials' range or fixes them.", "At a charge of +1 the defect can capture an electron from the conduction-band bottom, which frees 1.89 eV. The atoms then move, by 6.7 amu^½ Å in mass-weighted distance, and give 0.76 eV to phonons, so the emission peaks at 1.13 eV. Of that relaxation, 0.05 eV is the correction for the cell's size, mostly for the ions' polarisation beyond it. The motion and its forces are only those within the cell. By the forces that set off that motion, the phonons' mean energy is 28 meV, and so the Huang–Rhys factor is 27. That makes the band 0.34 eV wide at half its height in the cold, and 0.49 eV at 300 K. The two states' parabolas cross 0.42 eV up, which is the classical barrier to capture without light. Any error in HSE06's gap passes into these energies. Stiff modes rule the phonons' mean energy, so the Huang–Rhys factor is a lower bound. In our tests in GaN, this method's emission peaks were 0.15 to 0.9 eV too low.", "Only the nearest neighbours are listed, so longer bonds may be left out. HSE06 often makes so wide a gap too narrow, by a few tenths of an eV or, in the widest, by over 2 eV, so levels may lie further from one edge or both than is given, and one just inside the true gap may be missed. The edges' error also passes into the formation energies of charged states, and of those with a shallow or localised carrier."], "on_the_method": {"known_error": "Twenty donors' levels were 0.15 eV from measured ones on average, but the seven deeper than 0.1 eV were 0.4 off and the worst 1.4; formation energies were 0.5 eV off for Schottky and Frenkel pairs, nearly all in halides, and a like calculation of neutral oxygen vacancies was 0.8 eV off."}}, "run_times": {"this_property": ["Our DFT code, r²SCAN single point, 2 runs (6 atoms): 6 s (64 k-points) and 10 s (288 k-points) on 4 vCPUs (AMD EPYC).", "Our DFT code, r²SCAN single point with band energies, 2 runs (6 atoms, 64 k-points): 6 s (bands at 11 k-points) and 10 s (bands at 95 k-points) on 4 vCPUs (AMD EPYC).", "Our DFT code, HSE06 single point with band energies (6 atoms, 64 k-points, bands at 2 k-points): 22 s on 16 vCPUs (Intel Xeon).", "Our DFT code, r²SCAN single point with band energies (6 atoms, 128 k-points, bands at 4 k-points): 6 s on 4 vCPUs (Intel Xeon).", "Our DFT code, r²SCAN DFPT Γ-point phonons, permittivity and Born charges with their ground state (6 atoms, 96 k-points, 324-point k-mesh for the density and further k-points of its own for the field's response): 41 s on 16 vCPUs (Intel Xeon).", "pydefect, finite-size charge corrections, 10 runs: 2 s each on 4 vCPUs (AMD EPYC), summing to 20 s.", "Its runs, timed or not, include those on the perfect crystal, and any on an element, but not those behind its hull of competing phases."]}}